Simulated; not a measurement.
{"title": "H• breaking the last Si–O back bond of (*O)SiF₃, from the Si side, on amorphous SiO₂ with 4.1 F per nm² (after 2 HF), at site 1", "sort": "a radical's attack on the last back bond", "process": "chemical etching, by neutral molecules or atoms in a vacuum, with no ions, light or solvent", "equation": "(*O)SiF₃ + H(g) → *O• + SiHF₃(g)", "notation": "A star marks an atom that is bound to the rest of the solid, a dot a dangling bond, and (g) one molecule or atom in the gas.", "surface": "amorphous SiO₂ with 4.1 F per nm². The surface had already been through (*O)₃SiF + HF(g) → (*O)₂SiF₂ + *OH. Then came (*O)₂SiF₂ + HF(g) → (*O)SiF₃ + *OH. Each earlier step gave the lowest such product that a search found, whatever its barrier. The values are those of this slab's site 1 alone, and a glass's other sites can differ widely, even with the same formula.", "molecules": ["H, hydrogen atom"], "series": [{"series": "A radical breaks one of a surface atom's bonds (the surface: amorphous SiO₂ with 4.1 F per nm²; the site: 1; the bond: to *O (a back bond); the atom's end groups: F₃; the atom's bonds to the solid: 1; the atom that the radical attacks: the reacting one; the earlier steps: 2 × HF)", "what_changes": "the etchant", "here": "H"}, {"series": "A radical breaks one of a surface atom's bonds (the etchant: H; the surface: amorphous SiO₂ with 4.1 F per nm²; the site: 1; the bond: to *O (a back bond); the atom's end groups: F₃; the atom's bonds to the solid: 1; the earlier steps: 2 × HF)", "what_changes": "the atom that the radical attacks", "here": "the reacting one"}, {"series": "A radical breaks one of a surface atom's bonds (the etchant: H; the atom's end groups: F₃; the atom's bonds to the solid: 1; the atom that the radical attacks: the reacting one; the earlier steps: 2 × HF; the kind of bond: one to the solid)", "what_changes": "the surface and its site", "here": "amorphous SiO₂ with 4.1 F per nm²; site 1; (*O)SiF₃; bond to *O (a back bond)"}, {"series": "A radical breaks one of a surface atom's bonds (the etchant: H; the surface: amorphous SiO₂ with 4.1 F per nm²; the site: 1; the atom's end groups at first: F; the atom that the radical attacks: the reacting one; the kind of bond: one to the solid; the earlier steps' gas: HF)", "what_changes": "the number of earlier steps on that atom", "here": "2, (*O)SiF₃, bond to *O (a back bond)"}], "method": {"slab": "The slab was cut from a glass that the learned potential PET-MAD-S 1.6 quenched from the melt, and that r²SCAN+rVV10 relaxed to zero stress. Its lower part is held, and the cut bonds there are capped with H or OH. That potential chose which silanols to condense, and annealed the top, and r²SCAN+rVV10 then chose among several forms. F took the place of every silanol's OH, and one Si bears two. For this record DFT relaxed all but the 34 held atoms of the slab's 99 (Si₂₉H₈O₅₄F₈), in a periodic cell of 12.05 by 12.04 Å at 91° (1.45 nm²) that is 25 Å high.", "dft": "Plane-wave PAW DFT, with a cutoff of 570 eV (around which the plane waves fade out), the Γ point alone, Gaussian smearing of 0.01 eV and a dipole correction. Each gas is one molecule in a box, at the same cutoff. Structures were converged on r²SCAN+rVV10's own forces, to 0.03 eV/Å unless a doubt says otherwise, by our optimiser, in which a learned potential only chooses the next point. Each energy is then a single point with a search for lower electronic states, magnetic ones included. The values in HSE06-D3(BJ), rev-vdW-DF2, RPBE and ωB97M-V are such single points on r²SCAN+rVV10's structures, and not those methods' own minima or saddles. RPBE has no dispersion term, so can put a state that dispersion binds, as it does a large adsorbed molecule, far too high.", "search": "Paths were searched with the potential PET-MAD (PET-MAD-S 1.6, learned from r²SCAN without spin), with D3(BJ) added. From 1 choice of reacting atoms it relaxed 112 poses with the bonds half made, tried to climb from 16 of them to saddles, and drove the bonds from 10 other starts, and found 16 paths, repeats included. 3 of the lowest paths were then tried in DFT. The record gives one that runs downhill from the gas if there is one, and otherwise the lowest, preferring those without side reactions. Each saddle has a negative curvature in DFT, and was followed down on both sides. A lower path, or another reaction altogether, may exist. Any barrier between the gas and the path's start wasn't searched for in DFT. Beside those counts, a second search from 38 new starts, with another learned potential, offered DFT two further paths. The path that is given came from it. Paths that begin after some other reaction were refused. The lowest product was also sought by a second search, from new starts. In a further try DFT led the etchant to the bond along 5 open lines, which PET-MAD had helped to choose. On a line, one of the etchant's atoms was held near points 0.2 Å apart while the rest relaxed roughly, and was then let go. Saddles were sought freely from the humps of any line that ended as asked. Of 5 starts, none gave the step's new bonds with no other change, and none took the etchant to another atom or bond.", "clusters": "A value “on a cluster” is the slab's in ωB97M-V, plus the named method's less ωB97M-V's on H4F3OSi2, which is cut from each structure around the reacting atoms, with H on its 3 cut bonds. A gas is its own cluster. Those runs are the DFT code's, all-electron and scalar-relativistic, with the functionals in x2c-TZVPPall with added diffuse functions, and with no counterpoise correction. CCSD(T) is on restricted Hartree–Fock orbitals, with a frozen core and frozen natural orbitals, in x2c-TZVPPall, and MP2 adds the step to x2c-QZVPPall with diffuse functions, without extrapolating. Whatever the cluster leaves out, such as most of a molecule's binding by dispersion, stays the hybrid's. As a test of the cut, the change from r²SCAN+rVV10 to ωB97M-V in the barrier differs by 0.11 eV between cluster and slab, or 5% of that value.", "zero_point_terms": "They are harmonic, from the vibrations of 7 atoms at and around the reacting bonds, with all the others held.", "warnings": "The optimiser's points go through the program's interface for dynamics, which can warn of a trajectory's energy whenever the search jumps to an unrelated structure. A real change of electronic state at a given structure shows against its single point, and is then listed as a doubt."}, "known_errors": ["For five abstractions of H from silanes and germane by H or Br atoms in the gas, whose measured activation energies are 0.03 to 0.22 eV, r²SCAN+rVV10 and HSE06-D3(BJ) gave no barrier, and CCSD(T) on r²SCAN+rVV10's paths was 67% too low, so all missed our mark. The highest step of one atom's removal didn't predict the measured activation energies of eight whole etches of Si and SiO₂, and missed our mark. Three of those, all by halogens or their atoms, had a stage for which no path to a stable product was found, and the other five were off by 0.8 eV on average (about 80%).", "In a random 44 steps with a whole barrier, a harder search from another seed moved that by a mean 0.04 eV (3%), and lowered no highest saddle by over 0.05 eV, but in two it found only a barrier 0.3 or 0.5 eV (5 or 48%) higher. Of eight with a partial or stray path, it lowered one by 1.05 eV (75% of those barriers' mean). Of 11 with no barrier, it gave a saddle in one. ", "Energies are electronic ones, extrapolated to no smearing, with no zero-point, thermal or entropy terms and no spin–orbit coupling. They hold for this slab and coverage, and the slab's size wasn't varied for this case.", "A surface that earlier steps prepared may not be in its lowest form. ", "A radical's barrier depends on the side from which it comes, and even a harder search can miss the best side. "], "doubts": ["Semilocal DFT spreads an unpaired electron too widely, which usually lowers a radical's barriers, and can remove them.", "Some of these results are doubtful; see the notes after them."], "reacting_bonds": {"mechanism_searched": "The radical binds to the reacting Si atom, and the bond parts. An attack on the bond's other atom is another step.", "site_and_mechanism": "directly", "bonds_to_form": ["Si74–H100"], "bonds_to_break": ["Si74–O63"]}, "outcome": "Two saddles were found on the path. The step's largest rise is from the path's start to the products apart.", "values": [{"quantity": "barrier", "definition": "The energy of saddle 2 less that of the path's start. It's the path's largest rise from a minimum to a later saddle. Each method takes its own largest such value, among the sound states that it calculated, so in HSE06-D3(BJ), rev-vdW-DF2, RPBE and ωB97M-V it's from intermediate 2 to saddle 2.", "eV": {"r²SCAN+rVV10": 1.94, "CCSD(T) on a cluster": 2.2, "HSE06-D3(BJ)": 2.09, "rev-vdW-DF2": 1.72, "RPBE": 1.82, "ωB97M-V": 2.01}, "agreement": "The slab's 4 methods with dispersion span 0.37 eV, or 19% of r²SCAN+rVV10's value.", "zero_point_term_to_add_eV": {"r²SCAN+rVV10": 0.11}}, {"quantity": "saddle's energy from the gas", "definition": "The energy of saddle 2 less that of the reactants apart. It's negative where the saddle lies below the gas's level.", "eV": {"r²SCAN+rVV10": 1.85, "CCSD(T) on a cluster": 2.21, "HSE06-D3(BJ)": 2.03, "rev-vdW-DF2": 1.63, "RPBE": 1.87, "ωB97M-V": 2.03}, "agreement": "The slab's 4 methods with dispersion agree on the sign, and span 0.40 eV, or 22% of r²SCAN+rVV10's value. RPBE, without dispersion, has the same sign as r²SCAN+rVV10.", "zero_point_term_to_add_eV": {"r²SCAN+rVV10": 0.14}}, {"quantity": "reverse barrier", "definition": "The energy of saddle 2 less that of the path's end. It's the largest such rise on the way back from the path's end, as far as a minimum that is bonded as the path's start is.", "eV": {"r²SCAN+rVV10": 0.18, "CCSD(T) on a cluster": 0.31, "HSE06-D3(BJ)": 0.25, "rev-vdW-DF2": 0.12, "RPBE": 0.35, "ωB97M-V": 0.26}, "agreement": "The slab's 4 methods with dispersion span 0.14 eV, or 78% of r²SCAN+rVV10's value.", "zero_point_term_to_add_eV": {"r²SCAN+rVV10": -0.03}}, {"quantity": "largest rise", "definition": "Each method's own largest rise from one state to a later one, between the reactants and the products, among the states that it calculated. In r²SCAN+rVV10 it's from the path's start to the products apart.", "eV": {"r²SCAN+rVV10": 2.31, "CCSD(T) on a cluster": 2.37, "HSE06-D3(BJ)": 2.31, "rev-vdW-DF2": 2.03, "RPBE": 1.87, "ωB97M-V": 2.27}, "agreement": "The slab's 4 methods with dispersion span 0.28 eV, or 12% of r²SCAN+rVV10's value.", "zero_point_term_to_add_eV": {"r²SCAN+rVV10": 0.11}}, {"quantity": "adsorption energy", "definition": "The energy of the path's start less that of the reactants apart. It's negative where the gas binds, before it reacts. Only places near the reacting sites were searched.", "eV": {"r²SCAN+rVV10": -0.09, "CCSD(T) on a cluster": 0.01, "HSE06-D3(BJ)": -0.04, "rev-vdW-DF2": -0.08, "RPBE": 0.11, "ωB97M-V": 0.02}, "agreement": "The slab's 4 methods with dispersion lie on both sides of zero, and span 0.11 eV. RPBE, without dispersion, has the opposite sign to r²SCAN+rVV10.", "zero_point_term_to_add_eV": {"r²SCAN+rVV10": 0.03}}, {"quantity": "reaction energy", "definition": "The energy of the products apart less that of the reactants apart. It's negative where the step releases energy. The surface after was relaxed from this path's end, and may not be in its lowest form.", "eV": {"r²SCAN+rVV10": 2.22, "CCSD(T) on a cluster": 2.37, "HSE06-D3(BJ)": 2.26, "rev-vdW-DF2": 1.93, "RPBE": 1.18, "ωB97M-V": 2.27}, "agreement": "The slab's 4 methods with dispersion agree on the sign, and span 0.34 eV, or 15% of r²SCAN+rVV10's value. RPBE, without dispersion, has the same sign as r²SCAN+rVV10.", "zero_point_term_to_add_eV": {"r²SCAN+rVV10": 0.14}}, {"quantity": "reaction energy before anything leaves", "definition": "The energy of the path's end less that of the reactants apart.", "eV": {"r²SCAN+rVV10": 1.66, "CCSD(T) on a cluster": 1.9, "HSE06-D3(BJ)": 1.78, "rev-vdW-DF2": 1.51, "RPBE": 1.51, "ωB97M-V": 1.77}, "agreement": "The slab's 4 methods with dispersion agree on the sign, and span 0.27 eV, or 16% of r²SCAN+rVV10's value. RPBE, without dispersion, has the same sign as r²SCAN+rVV10.", "zero_point_term_to_add_eV": {"r²SCAN+rVV10": 0.17}}, {"quantity": "desorption energy of what leaves", "definition": "The energy of the products apart less that of the path's end. It includes the surface's relaxation afterwards, and no barrier to it was searched for.", "eV": {"r²SCAN+rVV10": 0.55, "CCSD(T) on a cluster": 0.47, "HSE06-D3(BJ)": 0.48, "rev-vdW-DF2": 0.43, "RPBE": -0.33, "ωB97M-V": 0.5}, "agreement": "The slab's 4 methods with dispersion agree on the sign, and span 0.12 eV, or 22% of r²SCAN+rVV10's value. RPBE, without dispersion, has the opposite sign to r²SCAN+rVV10.", "zero_point_term_to_add_eV": {"r²SCAN+rVV10": -0.03}}], "rate_constants": {"about": "log₁₀ of rates in s⁻¹ over one saddle at one site, by harmonic transition-state theory. Each takes its method's energies, and r²SCAN+rVV10's quantum vibrations of the atoms that the zero-point terms cover, with those under 50 cm⁻¹ raised to that. The spread is that of the methods with dispersion. It isn't the whole error, since tunnelling, other paths, anharmonic motion and the other atoms' entropy are left out. None is given where a barrier is too low for the theory, or from a molecule that the method binds by under 3kT. They haven't been checked against measurements, and aren't rates of growth or etching.", "tables": [{"of": "From the gas over saddle 2. It's for a free site and an ideal gas at 1 Torr, and holds while adsorbed molecules mostly desorb again. None is given where they would mostly fill the site. The products lie above this saddle, so the whole step can be far slower.", "rates": [{"celsius": 25, "log10_per_second": {"r²SCAN+rVV10": -28.0, "CCSD(T) on a cluster": -34.2, "HSE06-D3(BJ)": -31.1, "rev-vdW-DF2": -24.4, "RPBE": -28.4, "ωB97M-V": -31.1}, "spread_in_decades": 9.8}, {"celsius": 250, "log10_per_second": {"r²SCAN+rVV10": -13.8, "CCSD(T) on a cluster": -17.3, "HSE06-D3(BJ)": -15.6, "rev-vdW-DF2": -11.7, "RPBE": -14.0, "ωB97M-V": -15.5}, "spread_in_decades": 5.6}, {"celsius": 600, "log10_per_second": {"r²SCAN+rVV10": -6.3, "CCSD(T) on a cluster": -8.4, "HSE06-D3(BJ)": -7.3, "rev-vdW-DF2": -5.0, "RPBE": -6.4, "ωB97M-V": -7.3}, "spread_in_decades": 3.4}]}, {"of": "Backwards from the path's end over saddle 2. The molecule can desorb instead, so this doesn't rank gases by how readily they react.", "rates": [{"celsius": 25, "log10_per_second": {"r²SCAN+rVV10": 9.6, "CCSD(T) on a cluster": 7.5, "HSE06-D3(BJ)": 8.4, "rev-vdW-DF2": 10.6, "RPBE": null, "ωB97M-V": 8.4}, "spread_in_decades": 3.1}, {"celsius": 250, "log10_per_second": {"r²SCAN+rVV10": 10.8, "CCSD(T) on a cluster": 9.6, "HSE06-D3(BJ)": 10.1, "rev-vdW-DF2": 11.3, "RPBE": null, "ωB97M-V": 10.1}, "spread_in_decades": 1.7}, {"celsius": 600, "log10_per_second": {"r²SCAN+rVV10": 11.4, "CCSD(T) on a cluster": 10.7, "HSE06-D3(BJ)": 11.0, "rev-vdW-DF2": 11.7, "RPBE": null, "ωB97M-V": 11.0}, "spread_in_decades": 1.0}]}]}, "notes": ["Where two minima follow each other on the path, the saddle between them wasn't located. They can differ in conformation or in bonding.", "A separate search over sites and conformers found no product of this equation alone that lies more than 0.05 eV below this path's."], "states": {"about": "All of these are r²SCAN+rVV10's, unless a key names another method. An atom's number is its place in the cell, and a bonded neighbour is any atom within about 1.3 times the sum of the covalent radii, which at a saddle can be a mere contact. Energies count from the surface before the step, with any arriving gas far away. An imaginary wavenumber is from DFT's curvature along a direction that the optimiser's model gave, so its size is a lower limit. Stiff vibrations are the harmonic ones above 1300 cm⁻¹, of the atoms around the reacting bonds alone. Atoms' moments are Hirshfeld's. A slab's gap and edges are those of the whole thin slab at its k-points, surface states and underside included, so they aren't the material's own. Where a molecule has no bound empty level, its LUMO is a state of its box. The dipole is the whole cell's, and is positive where its positive end is on top.", "in_order": [{"state": "the surface before the step", "is": "a minimum", "lengths_Å": {"Si74–O63": 1.6}, "bonded_neighbours_Å": {"O63": "Si74 1.60, Si48 1.61", "Si74": "F98 1.56, F96 1.57, F94 1.57, O63 1.60"}, "bader_charges_e": {"O63": -1.67, "Si74": 3.39}, "gap_eV": {"r²SCAN+rVV10": 6.56, "HSE06-D3(BJ)": 7.72}, "band_edges_from_the_vacuum_eV": {"r²SCAN+rVV10": {"highest_filled": -8.69, "lowest_empty": -2.13}, "HSE06-D3(BJ)": {"highest_filled": -9.66, "lowest_empty": -1.94}}, "dipole_e_Å": -0.73, "angles_deg": {"Si74–O63–Si48": 143}}, {"state": "the arriving gas", "is": "an atom of H", "bonded_neighbours_Å": {"H100": "none"}, "bader_charges_e": {"H100": 0.0}, "moments_muB": {"molecule": 1.0, "H100": 1.0}}, {"state": "the path's start", "is": "a minimum", "energy_eV": -0.09, "lengths_Å": {"Si74–H100": 4.08, "Si74–O63": 1.6}, "bonded_neighbours_Å": {"O63": "Si74 1.60, Si48 1.61", "Si74": "F98 1.56, F96 1.57, F94 1.57, O63 1.60", "H100": "none"}, "bader_charges_e": {"O63": -1.67, "Si74": 3.39, "H100": 0.02}, "moments_muB": {"cell": 1.0, "H100": 0.88}, "gap_eV": {"r²SCAN+rVV10": 5.08, "HSE06-D3(BJ)": 6.62}, "dipole_e_Å": -0.72}, {"state": "saddle 1", "is": "a saddle", "energy_eV": 1.37, "lengths_Å": {"Si74–H100": 1.76, "Si74–O63": 1.86}, "angles_deg": {"O63–Si74–H100": 39}, "imaginary_wavenumber_per_cm": 1063, "stiff_vibrations_per_cm": [1565], "bonded_neighbours_Å": {"O63": "H100 1.21, Si48 1.66, Si74 1.86", "Si74": "F96 1.58, F98 1.59, F94 1.60, H100 1.76, O63 1.86", "H100": "O63 1.21, Si74 1.76"}, "bader_charges_e": {"O63": -1.5, "Si74": 3.05, "H100": 0.2}, "moments_muB": {"cell": 1.0, "Si74": 0.34, "O63": 0.24, "H100": 0.22}, "gap_eV": {"r²SCAN+rVV10": 2.41, "HSE06-D3(BJ)": 3.1}, "dipole_e_Å": -0.68}, {"state": "intermediate 1", "is": "a minimum", "energy_eV": 0.49, "lengths_Å": {"Si74–H100": 2.76, "Si74–O63": 2.27}, "other_bonds_since_the_reactants": "O63–H100 formed"}, {"state": "intermediate 2", "is": "a minimum", "energy_eV": -0.09, "lengths_Å": {"Si74–H100": 4.43, "Si74–O63": 1.6}, "bonded_neighbours_Å": {"O63": "Si74 1.60, Si48 1.61", "Si74": "F98 1.56, F96 1.57, F94 1.57, O63 1.60", "H100": "none"}, "bader_charges_e": {"O63": -1.67, "Si74": 3.39, "H100": 0.01}, "moments_muB": {"cell": 1.0, "H100": 0.89}, "gap_eV": {"r²SCAN+rVV10": 5.13, "HSE06-D3(BJ)": 6.68}, "dipole_e_Å": -0.72}, {"state": "saddle 2", "is": "a saddle", "energy_eV": 1.85, "lengths_Å": {"Si74–H100": 1.47, "Si74–O63": 2.38}, "angles_deg": {"O63–Si74–H100": 59}, "imaginary_wavenumber_per_cm": 181, "stiff_vibrations_per_cm": [2204], "bonded_neighbours_Å": {"O63": "Si48 1.66", "Si74": "H100 1.47, F96 1.57, F98 1.58, F94 1.59", "H100": "Si74 1.47"}, "bader_charges_e": {"O63": -0.99, "Si74": 3.25, "H100": -0.56}, "moments_muB": {"cell": 1.0, "O63": 0.71}, "gap_eV": {"r²SCAN+rVV10": 1.56, "HSE06-D3(BJ)": 3.02}, "dipole_e_Å": -0.61}, {"state": "the path's end", "is": "a minimum", "energy_eV": 1.66, "lengths_Å": {"Si74–H100": 1.45, "Si74–O63": 2.72}, "stiff_vibrations_per_cm": [2400], "bonded_neighbours_Å": {"O63": "Si48 1.64", "Si74": "H100 1.45, F96 1.57, F98 1.57, F94 1.59", "H100": "Si74 1.45"}, "bader_charges_e": {"O63": -0.9, "Si74": 3.25, "H100": -0.67}, "moments_muB": {"cell": 1.0, "O63": 0.82}, "gap_eV": {"r²SCAN+rVV10": 1.94, "HSE06-D3(BJ)": 3.55}, "dipole_e_Å": -0.66}, {"state": "the surface after the step", "is": "a minimum", "bonded_neighbours_Å": {"O63": "Si48 1.64"}, "bader_charges_e": {"O63": -0.87}, "moments_muB": {"cell": 1.0, "O63": 0.86}, "gap_eV": {"r²SCAN+rVV10": 1.92, "HSE06-D3(BJ)": 3.59}, "band_edges_from_the_vacuum_eV": {"r²SCAN+rVV10": {"highest_filled": -8.57, "lowest_empty": -6.65}, "HSE06-D3(BJ)": {"highest_filled": -9.57, "lowest_empty": -5.99}}, "dipole_e_Å": -0.78}, {"state": "the leaving gas", "is": "a molecule of SiHF₃", "lengths_Å": {"Si74–H100": 1.46}, "stiff_vibrations_per_cm": [2357], "bonded_neighbours_Å": {"Si74": "H100 1.46, F98 1.57, F96 1.57, F94 1.57", "H100": "Si74 1.46"}, "bader_charges_e": {"Si74": 3.26, "H100": -0.68}, "homo_lumo_gap_eV": {"r²SCAN+rVV10": 9.86, "HSE06-D3(BJ)": 10.46}}]}, "structures": {"about": "Positions in Å of the reacting groups and the atoms that hold them, with the vacuum along +z. The minima and saddles are r²SCAN+rVV10's. The slab is periodic in its plane, so two bonded atoms may be printed a cell apart.", "the path's start": "Si48 7.52 2.56 11.96; O63 6.78 3.26 13.21; Si74 5.37 3.30 13.95; F94 4.51 2.05 13.54; F96 4.59 4.57 13.50; F98 5.54 3.37 15.50; H100 4.75 7.21 14.94", "saddle 1": "Si48 7.53 2.55 11.93; O63 6.70 3.33 13.14; Si74 5.07 2.87 13.92; F94 4.80 1.75 12.81; F96 4.33 4.20 13.50; F98 4.21 2.31 15.13; H100 6.76 3.18 14.34", "saddle 2": "Si48 7.53 2.57 11.94; O63 6.94 3.46 13.21; Si74 4.73 3.05 14.00; F94 4.80 2.02 12.79; F96 4.42 4.49 13.46; F98 3.48 2.60 14.84; H100 5.89 2.95 14.90", "the path's end": "Si48 7.54 2.57 11.93; O63 6.91 3.42 13.18; Si74 4.49 3.26 14.43; F94 4.76 2.29 13.19; F96 4.41 4.73 13.86; F98 3.06 2.87 14.95; H100 5.46 3.14 15.50"}, "notes_on_the_results": {"doubts": ["This is one patch of 1.5 nm² of one glass, whose sites differ from each other and from other patches'. It has strained small rings, and hollows about 5 Å deep. Its highest filled level lies at its back.", "By intermediate 1, O63–H100 formed too. The equation doesn't show that, and the energies include it."]}, "run_times": ["search for the lowest product with the learned potential PET-MAD and D3(BJ), 3 runs (97 to 100 atoms): 362 to 592 s each on 16 vCPUs (AMD EPYC, Intel Xeon).", "r²SCAN+rVV10 relaxation, with the learned potential PET-MAD choosing the steps, 15 runs (95 to 100 atoms): 36 to 573 s each on 16 vCPUs (AMD EPYC, Intel Xeon).", "r²SCAN+rVV10 single point, with a search for lower electronic states, 21 runs (95 to 100 atoms): 47 to 286 s each on 16 vCPUs (AMD EPYC, AMD EPYC 9755, Intel Xeon, Intel Xeon 6975P-C).", "r²SCAN+rVV10 relaxation of a molecule in the DFT code, with the learned potential PET-MAD choosing the steps, 4 runs (1 to 5 atoms): 11 to 28 s each on 8 vCPUs (AMD EPYC).", "r²SCAN+rVV10 single point of a molecule in the DFT code, with a search for lower electronic states, 4 runs (1 to 5 atoms): 17 to 33 s each on 8 vCPUs (AMD EPYC).", "relaxations with the learned potential PET-MAD and D3(BJ) (99 atoms): 602 s on 8 vCPUs (AMD EPYC).", "search for the step's paths with the learned potential PET-MAD and D3(BJ) (100 atoms): 3,639 s on 16 vCPUs (AMD EPYC).", "starts for a second search with the learned potential PET-MAD and D3(BJ) (100 atoms): 508 s on 8 vCPUs (AMD EPYC).", "searches for saddles and their ends with a learned potential, and not DFT (100 atoms): 226 s on one shared H100.", "single points on a second search's paths with the learned potential PET-MAD and D3(BJ) (100 atoms): 393 s on 4 vCPUs (AMD EPYC).", "r²SCAN+rVV10 search for saddles and their ends in the DFT code, with the learned potential PET-MAD choosing the steps (100 atoms): 14,180 s on 16 vCPUs (Intel Xeon).", "first guesses at the step's saddles with the learned potential PET-MAD and D3(BJ) (100 atoms): 575 s on 16 vCPUs (AMD EPYC).", "relaxations with a learned potential, and not DFT (95 atoms): 4 s on one shared H100.", "checks of the proposed structures with the learned potential PET-MAD and D3(BJ) (100 atoms): 110 s on 8 vCPUs (AMD EPYC).", "rev-vdW-DF2 single point of a molecule in the DFT code, with a search for lower electronic states, 2 runs (1 to 5 atoms): 14 to 15 s each on 8 vCPUs (AMD EPYC).", "RPBE single point of a molecule in the DFT code, with a search for lower electronic states, 2 runs (1 to 5 atoms): 9 s each on 8 vCPUs (AMD EPYC).", "HSE06-D3(BJ) single point of a molecule in the DFT code, with a search for lower electronic states, 2 runs (1 to 5 atoms): 10 to 18 s each on 8 vCPUs (AMD EPYC).", "ωB97M-V single point of a molecule in the DFT code, with a search for lower electronic states, 2 runs (1 to 5 atoms): 30 to 132 s each on 8 vCPUs (AMD EPYC, Intel Xeon).", "rev-vdW-DF2 single point, with a search for lower electronic states, 2 runs (99 to 100 atoms): 59 to 144 s each on 16 vCPUs (AMD EPYC 9755, Intel Xeon).", "RPBE single point, with a search for lower electronic states, 2 runs (99 to 100 atoms): 29 to 48 s each on 16 vCPUs (AMD EPYC, Intel Xeon 6975P-C).", "HSE06-D3(BJ) single point, with a search for lower electronic states (99 atoms): 268 s on 16 vCPUs (AMD EPYC 9755).", "ωB97M-V single point, with a search for lower electronic states (99 atoms): 315 s on 16 vCPUs (AMD EPYC).", "rev-vdW-DF2 single points on 5 structures in the DFT code, with a search for lower electronic states (100 atoms): 672 s on 16 vCPUs (Intel Xeon).", "RPBE single points on 5 structures in the DFT code, with a search for lower electronic states (100 atoms): 164 s on 16 vCPUs (AMD EPYC).", "HSE06-D3(BJ) single points on 5 structures in the DFT code, with a search for lower electronic states (100 atoms): 69 s on one H100.", "ωB97M-V single points on 5 structures in the DFT code, with a search for lower electronic states (100 atoms): 141 s on one H100.", "r²SCAN+rVV10 force constants by finite differences in the DFT code, 7 runs (95 to 100 atoms): 435 to 1,934 s each on 16 vCPUs (Intel Xeon, Intel Xeon 6975P-C).", "r²SCAN+rVV10 force constants by finite differences in the DFT code, 2 runs (1 to 5 atoms): 32 to 77 s each on 8 vCPUs (AMD EPYC).", "HSE06-D3(BJ) single point, with a search for lower electronic states (100 atoms): 19 s on one H100.", "ωB97M-V single point, with a search for lower electronic states (100 atoms): 34 s on one H100.", "search for open lines to the bond with the learned potential PET-MAD and D3(BJ) (100 atoms): 320 s on 16 vCPUs (Intel Xeon).", "r²SCAN+rVV10 search for a direct attack in the DFT code, with the learned potential PET-MAD choosing the steps, 5 runs (100 atoms): 532 to 1,108 s each on 16 vCPUs (AMD EPYC, Intel Xeon).", "single points of a molecule or a capped cluster in HSE06-D3(BJ), ωB97M-V, r²SCAN+rVV10, in a triple-zeta basis, in the DFT code, 9 runs (1 to 10 atoms): 4 to 40 s each on 8 vCPUs (AMD EPYC, Intel Xeon).", "CCSD(T) of a molecule or a capped cluster in a triple-zeta basis, with MP2 in a quadruple-zeta one, in the DFT code, 6 runs (9 to 10 atoms): 37 to 106 s each on 16 vCPUs (AMD EPYC).", "CCSD(T) of a molecule or a capped cluster in a triple-zeta basis, with MP2 in a quadruple-zeta one, in the DFT code, 3 runs (1 to 5 atoms): 3 to 20 s each on 8 vCPUs (AMD EPYC, Intel Xeon)."]}